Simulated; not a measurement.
{"material": "V₃Sn on ZnO(10-10)", "family": "contacts to zinc oxide and gallium oxide", "design": {"semiconductor": "ZnO", "face": "(10-10)", "contact": "V3Sn"}, "name": "V₃Sn on ZnO(10-10)", "semiconductor": "ZnO", "semiconductor_face": "(10-10)", "contact": "V3Sn", "contact_structure": "relaxed from COD 1540204", "contact_space_group": "Pm-3n", "spin": "none, so any magnetic order is left out", "terminating_element": null, "segregated_element": null, "method": "Periodic cells of alternating semiconductor and contact, each with two interfaces and its own orientation of the contact, which takes the strain. The learned potential PET-MAD chose each cell's endings and arrangement. Our DFT code then relaxed all but the semiconductor's middle in r²SCAN (PAW, 480 eV). A barrier joins r²SCAN's Fermi level to the bulk's HSE06 band edges through the electrostatic potential in that middle, with spin–orbit coupling in the valence edge. It and the interface energy are means of the cell's two interfaces. The interface energy is against the bulk semiconductor and the strained contact, whose strain energy is the learned potential's, at the chemical potentials given, which are in the middle of any range that is left free, and against the pure element for any added atoms. That with no reservoir has each cell at the potentials that favour it least, of those that the two crystals allow. A relaxation has settled once its forces are under 0.12 eV/Å and the next step promises under 0.03 eV, or once they are under 0.35 eV/Å and two steps have gained under 0.03 eV.", "check_against_measurements": {"summary": "This method failed its comparison with measurements on such contacts. Against published electron barriers of 28 contacts on ZnO and β-Ga₂O₃, it was 0.57 eV off (root mean square), and 0.28 eV too low on average. The difference between two contacts was 0.75 eV off, which is worse than the 0.25 eV of predicting none, as it makes barriers vary with the metal far more than measured ones do. Compounds and interface energies are unchecked. That comparison came before the search was made to favour stoichiometric faces, and a rerun of most of its cases was still worse than predicting none. The calculated gaps of ZnO and β-Ga₂O₃ are only 2.50 and 4.19 eV, against a measured 3.35 (as quoted in Allen's thesis, University of Canterbury, 2008) and 4.88 (as quoted by Mock et al., Physical Review B 96, 245205, 2017), so hole barriers are probably too low. So these values are this method's, and aren't known to be a real contact's.", "properties": {}}, "notes": ["every interface is clean and at 0 K; the search lets the outer 3 to 4 Å of each crystal mix, which for a reactive metal can take up most or all of the contact, as that may be only 11 Å thick", "the search is short and can miss the lowest arrangement, and the barriers have no image lowering or band bending", "the k-mesh is shifted to leave out the zone's centre, so states at a band's very edge aren't sampled; a negative barrier means that the Fermi level lies in the band, and its size is rough", "VASP supplied the band edges' small steps from the k-mesh to the true extrema, and the spin–orbit shift", "in choosing the cells, any more or less O than a stoichiometric face has was priced at whichever end of the semiconductor's range of chemical potentials favours it least"], "caution": "Some of these results are doubtful; see the notes after them.", "electron_barrier_eV": -0.26, "hole_barrier_eV": 2.76, "hse06_band_gap_eV": 2.5, "interface_energy_J_per_m2": -0.18, "interface_energy_with_no_reservoir_J_per_m2": 0.64, "values_are": "means over the cells", "cells_without_a_result": 0, "barrier_standard_error_eV": 0.29, "barrier_standard_error_is": "from the difference between a cell's two interfaces", "chemical_potentials_against_the_elements_eV": {"Zn": -1.64, "O": -1.64, "V": -0.09, "Sn": -0.27}, "cells": [{"contact_face": "(100)", "contact_strains_percent": [5.9, -1.6], "area_angstrom2": 50.8, "formula": "O51Sn10V33Zn48", "electron_barrier_eV": -0.26, "hole_barrier_eV": 2.76, "interface_energy_J_per_m2": -0.18, "rough_electron_barriers_at_the_semiconductors_upper_and_lower_faces_from_the_field_in_its_middle_eV": [0.04, -0.55], "k_mesh": [6, 4, 1], "largest_force_eV_per_angstrom": 0.119, "relaxation_settled": true, "thickest_mixed_layer_angstrom": 1.5, "contact_atoms": 43, "contact_atoms_over_3.6_angstrom_from_the_semiconductors": 20, "structure_from_the_learned_potential": {"lattice_angstrom": [[0.0, 5.226, 0.0], [-9.716, 0.0, 0.0], [3.268, -2.473, 36.195]], "species": ["V", "V", "V", "V", "Sn", "V", "Sn", "V", "O", "V", "V", "O", "O", "Zn", "Zn", "Zn", "O", "O", "O", "O", "Zn", "O", "Zn", "Zn", "O", "O", "Zn", "Zn", "Zn", "O", "Zn", "O", "Zn", "O", "Zn", "O", "Zn", "O", "Zn", "O", "Zn", "O", "Zn", "O", "Zn", "O", "Zn", "O", "Zn", "O", "Zn", "O", "Zn", "O", "Zn", "O", "Zn", "O", "Zn", "O", "Zn", "O", "Zn", "O", "Zn", "O", "Zn", "O", "Zn", "O", "Zn", "O", "Zn", "O", "Zn", "O", "Zn", "O", "Zn", "Zn", "Zn", "O", "O", "O", "Zn", "Zn", "Zn", "O", "O", "O", "O", "Zn", "O", "O", "Zn", "Zn", "Zn", "Zn", "Zn", "O", "O", "O", "O", "O", "Zn", "Zn", "Zn", "V", "O", "V", "V", "O", "Sn", "Sn", "V", "V", "V", "V", "V", "V", "V", "V", "V", "V", "Sn", "Sn", "V", "V", "Sn", "Sn", "V", "V", "V", "V", "V", "V", "V", "V", "V", "V", "Sn", "Sn"], "cartesian_positions_angstrom": [[-8.872, 0.048, -12.85], [-3.851, 0.078, -12.855], [-6.413, 3.9, -11.991], [-1.449, 3.945, -11.937], [-4.093, 2.682, -11.852], [-1.498, 1.375, -11.9], [-8.734, 2.646, -11.851], [-6.398, 1.232, -11.768], [-2.641, 0.002, -11.172], [-4.519, 0.002, -10.498], [-8.375, 5.169, -10.485], [-1.624, 2.663, -10.361], [-6.478, 5.047, -10.298], [-6.434, 2.697, -9.527], [-9.63, 2.719, -9.343], [-3.362, 2.751, -9.325], [-9.41, 0.699, -9.243], [-3.998, 0.878, -9.013], [-6.458, 3.18, -7.625], [-9.71, 3.235, -7.488], [-0.008, 5.216, -7.441], [-3.229, 3.283, -7.472], [-3.278, 0.027, -7.408], [-6.46, 5.079, -7.24], [-1.628, 0.637, -6.566], [-8.076, 0.604, -6.541], [-4.844, 2.571, -6.56], [-8.084, 2.577, -6.568], [-1.619, 2.617, -6.535], [-4.91, 0.613, -6.442], [-4.854, -0.03, -4.578], [-4.862, 3.227, -4.711], [-1.621, 0.009, -4.657], [-1.617, 3.252, -4.689], [-8.101, -0.008, -4.622], [-8.089, 3.236, -4.724], [-6.478, 2.62, -3.74], [-6.478, 0.64, -3.74], [-3.239, 2.62, -3.74], [-3.239, 0.64, -3.74], [0.0, 2.62, -3.74], [0.0, 0.64, -3.74], [-3.239, 0.008, -1.87], [-3.239, 3.253, -1.87], [0.0, 0.008, -1.87], [0.0, 3.253, -1.87], [-6.478, 0.008, -1.87], [-6.478, 3.253, -1.87], [-4.858, 2.62, -0.935], [-4.858, 0.64, -0.935], [-1.619, 2.62, -0.935], [-1.619, 0.64, -0.935], [-8.097, 2.62, -0.935], [-8.097, 0.64, -0.935], [-1.619, 0.008, 0.935], [-1.619, 3.253, 0.935], [-8.097, 0.008, 0.935], [-8.097, 3.253, 0.935], [-4.858, 0.008, 0.935], [-4.858, 3.253, 0.935], [-3.239, 2.62, 1.87], [-3.239, 0.64, 1.87], [0.0, 2.62, 1.87], [0.0, 0.64, 1.87], [-6.478, 2.62, 1.87], [-6.478, 0.64, 1.87], [0.0, 0.008, 3.74], [0.0, 3.253, 3.74], [-6.478, 0.008, 3.74], [-6.478, 3.253, 3.74], [-3.239, 0.008, 3.74], [-3.239, 3.253, 3.74], [-1.618, 2.609, 4.633], [-1.616, 0.63, 4.699], [-8.098, 2.607, 4.631], [-8.099, 0.627, 4.704], [-4.859, 2.61, 4.631], [-4.86, 0.632, 4.692], [-4.866, 5.215, 6.536], [-1.597, 5.209, 6.543], [-8.11, 5.205, 6.548], [-8.105, 3.228, 6.524], [-4.868, 3.236, 6.526], [-1.598, 3.231, 6.529], [-3.235, 2.58, 7.364], [-6.485, 2.573, 7.377], [-9.709, 2.564, 7.4], [-3.231, 0.608, 7.477], [-6.491, 0.601, 7.519], [-9.71, 0.59, 7.571], [-3.221, 3.22, 9.255], [-3.221, 5.193, 9.321], [-6.534, 3.21, 9.29], [-9.674, 3.192, 9.324], [-6.471, 5.174, 9.363], [-0.016, 5.159, 9.429], [-4.872, 2.573, 10.064], [-1.61, 2.513, 10.071], [-8.091, 2.446, 10.074], [-4.854, 0.622, 10.256], [-1.628, 0.57, 10.365], [-8.082, 0.55, 10.437], [-4.94, 3.411, 11.846], [-1.527, 3.232, 11.934], [-4.591, 0.225, 12.168], [-2.105, 0.382, 12.3], [-7.951, 0.223, 12.348], [-3.205, 2.992, 12.573], [-8.148, 2.742, 13.07], [-6.182, 2.859, 13.368], [-0.33, 2.806, 13.409], [-4.306, 2.85, 14.155], [-0.579, 0.199, 14.58], [-5.57, 0.263, 14.622], [-7.928, 4.09, 14.614], [-2.953, 1.538, 14.647], [-7.958, 1.511, 14.699], [-2.984, 4.148, 14.739], [-0.679, 2.817, 15.698], [-5.51, 2.865, 15.712], [-9.064, 0.226, 17.081], [-4.194, 0.189, 17.052], [-1.905, 0.196, 17.056], [-6.788, 0.217, 17.063], [-7.936, 2.839, 17.06], [-3.059, 2.792, 17.136], [-0.623, 2.831, 18.386], [-5.514, 2.833, 18.361], [-0.633, 0.215, 19.516], [-5.502, 0.215, 19.487], [-7.931, 4.142, 19.475], [-3.071, 4.145, 19.511], [-7.929, 1.521, 19.474], [-3.069, 1.517, 19.548], [-0.657, 2.825, 20.649], [-5.498, 2.821, 20.63], [-9.062, 0.228, 22.008], [-4.213, 0.262, 21.916], [-1.962, 0.257, 21.9], [-6.804, 0.221, 21.93], [-7.927, 2.836, 21.867], [-3.082, 2.882, 21.94]]}, "structure_relaxed_in_r2scan": {"lattice_angstrom": [[0.0, 5.226, 0.0], [-9.716, 0.0, 0.0], [3.171, -2.514, 36.28]], "species": ["V", "V", "V", "V", "Sn", "V", "Sn", "V", "O", "V", "V", "O", "O", "Zn", "Zn", "Zn", "O", "O", "O", "O", "Zn", "O", "Zn", "Zn", "O", "O", "Zn", "Zn", "Zn", "O", "Zn", "O", "Zn", "O", "Zn", "O", "Zn", "O", "Zn", "O", "Zn", "O", "Zn", "O", "Zn", "O", "Zn", "O", "Zn", "O", "Zn", "O", "Zn", "O", "Zn", "O", "Zn", "O", "Zn", "O", "Zn", "O", "Zn", "O", "Zn", "O", "Zn", "O", "Zn", "O", "Zn", "O", "Zn", "O", "Zn", "O", "Zn", "O", "Zn", "Zn", "Zn", "O", "O", "O", "Zn", "Zn", "Zn", "O", "O", "O", "O", "Zn", "O", "O", "Zn", "Zn", "Zn", "Zn", "Zn", "O", "O", "O", "O", "O", "Zn", "Zn", "Zn", "V", "O", "V", "V", "O", "Sn", "Sn", "V", "V", "V", "V", "V", "V", "V", "V", "V", "V", "Sn", "Sn", "V", "V", "Sn", "Sn", "V", "V", "V", "V", "V", "V", "V", "V", "V", "V", "Sn", "Sn"], "cartesian_positions_angstrom": [[-8.842, 0.125, -12.844], [-3.85, 0.085, -12.816], [-6.349, 3.962, -11.953], [-1.454, 3.921, -11.962], [-4.045, 2.69, -11.996], [-1.471, 1.377, -11.939], [-8.708, 2.723, -11.859], [-6.363, 1.328, -12.002], [-2.628, 0.006, -11.136], [-4.453, -0.176, -10.424], [-8.362, 5.146, -10.533], [-1.681, 2.635, -10.368], [-6.465, 5.402, -10.451], [-6.146, 2.919, -9.571], [-9.697, 2.682, -9.368], [-3.377, 2.801, -9.321], [-9.343, 0.7, -9.231], [-4.096, 0.959, -9.036], [-6.464, 3.184, -7.631], [-9.705, 3.237, -7.51], [-0.004, 5.216, -7.462], [-3.216, 3.304, -7.425], [-3.302, 0.051, -7.473], [-6.453, 5.089, -7.24], [-1.639, 0.64, -6.593], [-8.074, 0.602, -6.532], [-4.843, 2.588, -6.561], [-8.081, 2.576, -6.59], [-1.606, 2.626, -6.537], [-4.903, 0.627, -6.439], [-4.852, -0.026, -4.592], [-4.866, 3.232, -4.694], [-1.624, 0.014, -4.687], [-1.613, 3.257, -4.677], [-8.102, -0.012, -4.633], [-8.09, 3.232, -4.725], [-6.478, 2.62, -3.74], [-6.478, 0.64, -3.74], [-3.239, 2.62, -3.74], [-3.239, 0.64, -3.74], [0.0, 2.62, -3.74], [0.0, 0.64, -3.74], [-3.239, 0.008, -1.87], [-3.239, 3.253, -1.87], [0.0, 0.008, -1.87], [0.0, 3.253, -1.87], [-6.478, 0.008, -1.87], [-6.478, 3.253, -1.87], [-4.858, 2.62, -0.935], [-4.858, 0.64, -0.935], [-1.619, 2.62, -0.935], [-1.619, 0.64, -0.935], [-8.097, 2.62, -0.935], [-8.097, 0.64, -0.935], [-1.619, 0.008, 0.935], [-1.619, 3.253, 0.935], [-8.097, 0.008, 0.935], [-8.097, 3.253, 0.935], [-4.858, 0.008, 0.935], [-4.858, 3.253, 0.935], [-3.239, 2.62, 1.87], [-3.239, 0.64, 1.87], [0.0, 2.62, 1.87], [0.0, 0.64, 1.87], [-6.478, 2.62, 1.87], [-6.478, 0.64, 1.87], [0.0, 0.008, 3.74], [0.0, 3.253, 3.74], [-6.478, 0.008, 3.74], [-6.478, 3.253, 3.74], [-3.239, 0.008, 3.74], [-3.239, 3.253, 3.74], [-1.611, 2.626, 4.674], [-1.615, 0.642, 4.692], [-8.102, 2.62, 4.651], [-8.099, 0.642, 4.682], [-4.858, 2.617, 4.649], [-4.856, 0.64, 4.675], [-4.83, 5.247, 6.547], [-1.548, 5.251, 6.566], [-8.089, 5.262, 6.558], [-8.085, 3.287, 6.499], [-4.811, 3.269, 6.51], [-1.528, 3.268, 6.548], [-3.18, 2.63, 7.384], [-6.468, 2.644, 7.383], [-9.628, 2.653, 7.524], [-3.195, 0.652, 7.477], [-6.454, 0.67, 7.47], [-9.678, 0.666, 7.575], [-3.125, 3.271, 9.262], [-3.157, 5.248, 9.337], [-6.444, 3.329, 9.205], [-9.536, 3.308, 9.402], [-6.472, 5.294, 9.349], [0.104, 5.29, 9.477], [-4.832, 2.619, 9.975], [-1.477, 2.603, 10.094], [-7.892, 2.82, 10.514], [-4.806, 0.668, 10.252], [-1.575, 0.65, 10.382], [-8.013, 0.814, 10.407], [-4.909, 3.349, 11.795], [-1.574, 3.3, 11.96], [-4.592, 0.185, 12.155], [-2.107, 0.393, 12.294], [-7.77, -0.225, 12.054], [-3.232, 2.988, 12.589], [-8.338, 2.544, 13.304], [-6.452, 3.011, 13.064], [-0.524, 2.653, 13.525], [-4.521, 2.751, 14.096], [-0.727, 0.05, 14.626], [-5.774, 0.213, 14.529], [-8.059, 3.978, 14.712], [-3.116, 1.459, 14.596], [-8.138, 1.417, 14.835], [-3.202, 4.07, 14.751], [-0.777, 2.674, 15.781], [-5.656, 2.815, 15.678], [-9.188, 0.176, 17.086], [-4.338, 0.106, 16.994], [-2.039, 0.128, 17.082], [-6.871, 0.152, 17.063], [-8.04, 2.785, 17.167], [-3.201, 2.708, 17.114], [-0.767, 2.712, 18.417], [-5.6, 2.816, 18.374], [-0.716, 0.099, 19.526], [-5.578, 0.2, 19.512], [-7.978, 4.067, 19.56], [-3.177, 4.042, 19.517], [-8.027, 1.471, 19.57], [-3.128, 1.472, 19.528], [-0.733, 2.719, 20.655], [-5.607, 2.805, 20.642], [-9.137, 0.183, 21.997], [-4.304, 0.115, 21.965], [-2.063, 0.138, 21.889], [-6.89, 0.166, 21.997], [-8.022, 2.785, 21.945], [-3.169, 2.734, 21.932]]}}], "notes_on_the_results": {"notes": ["at electron barriers under 0.37 eV the Fermi level is inside r²SCAN's own conduction band, whose electrons may hold the barrier up", "in its cell the two crystals have mixed, so the interface isn't abrupt: the barrier there is that of the mixed layer found, and not of the contact's own crystal and face, and the interface energy includes the heat of that reaction, as far as this thin cell and short search let it go", "the search could add or remove atoms at the chemical potentials given, as if from a reservoir, and the interface energy includes what that gained; had the two crystals been their only source, with pure elements left over, the same cells would give 0.64 J/m², or less if those elements reacted in turn"]}, "run_times": ["structure search with the learned potential PET-MAD (142 atoms): 716 s on 16 vCPUs (AMD EPYC).", "r²SCAN relaxation in our DFT code (142 atoms): 1,111 s on 16 vCPUs (AMD EPYC).", "r²SCAN single point in our DFT code (142 atoms): 1,077 s on 16 vCPUs (Intel Xeon)."]}